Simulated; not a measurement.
{"formula": "Ti2Pd", "space_group": "I4/mmm", "property": "pair of antisites", "of": {"defect": "Pd and Ti on each other's sites", "charge": 0}, "method": {"name": "r²SCAN supercell, relaxed in a fixed cell", "program": "dft", "known_error": "It wasn't checked against measurement; in seven tests a larger cell changed it by up to 0.34 eV, and may change it by more where the two atoms aren't neighbours or leave their sites."}, "notes": ["Two nearby atoms of unlike elements, from among Pd and Ti, were exchanged in a supercell of 54 atoms that repeats every 9.3 Å, and all atoms were relaxed in the fixed cell."], "structure": {"cell": {"a": 3.102, "c": 9.933}, "sites": [["Ti", "4e", 0, 0, 0.3359], ["Pd", "2a", 0, 0, 0]], "relaxed_in": "r²SCAN", "starting_structure": "a measured one from the Crystallography Open Database"}, "values": {"energy_to_exchange_two_nearby_atoms_eV": 1.52}, "ground_state": {"method": "r²SCAN", "program": "dft", "energy_above_hull_meV_per_atom": 0, "magnetic_order": "none"}, "notes_on_the_results": {"notes": ["The pair is Pd–Ti (2.73 Å), whose exchange takes 1.52 eV.", "The mean distance to the atoms that were nearest to each site goes from 2.73 to 2.77 Å with Ti on Pd's site and from 2.76 to 2.77 Å with Pd on Ti's site.", "The exchanged atoms' moments: Ti +1.0 μB, against +0.0 on its own site. Each is counted in a sphere whose size follows the atom's shortest bond, so part of a change can come from that. It has a moment of 1.81 μB.", "A learned potential (PET-OMat) gave DFT its first guess, and found no other low minimum by pushing the atoms around this pair, leaving aside any in which it goes back."]}, "run_times": {"this_property": ["The learned potential PET-OMat, relaxations of a supercell with an antisite pair (54 atoms, 1 defect position): 18 s on 16 vCPUs (Intel Xeon).", "r²SCAN relaxation in a fixed cell, 3 runs (54 atoms, 3×3×3 k-mesh): from 8.4 min (5 steps) to 23 min (spin-polarised, 3 steps) on 16 vCPUs, summing to 41 min.", "r²SCAN single point, with its SCF unconverged (54 atoms, 3×3×3 k-mesh, spin-polarised): 24 min on 16 vCPUs (AMD EPYC).", "r²SCAN single point, 2 runs (54 atoms, spin-polarised): 28 min (3×3×3 k-mesh) and 30 min (192 k-points) on 32 vCPUs.", "r²SCAN single point, 2 runs (3 atoms): 2 s (486 k-points) and 6 s (3,456 k-points) on 4 vCPUs (AMD EPYC).", "Together these used 49 vCPU-hours.", "Its runs, timed or not, include those on the perfect crystal."]}}